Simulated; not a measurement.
{"formula": "Ba2PtNpO6", "space_group": "C2/m", "property": "magnetic ground state among collinear orders", "method": {"name": "r²SCAN", "program": "dft", "known_error": "On compounds of Ce, Yb and the actinides in our tests, it told rightly whether a magnet has a net moment or is an antiferromagnet in 29 of 41, and gave moments to 30 of 43 that have no magnetic order."}, "notes": ["The moments are spins alone, and a site's is that within a sphere whose radius is about 0.4 of its atom's shortest bond.", "A label such as O1 counts that element's sites, in the structure's order.", "The values with spin–orbit coupling rest on a further run, with no atom moved and the spins started along c. All the others leave it out. A small change in an actinide's spin doesn't show that the coupling matters little.", "A partly filled 5f shell has several states in r²SCAN, and a calculation can end in one that is up to 0.1 eV per atom above the lowest, with another gap and another ranking of the magnetic orders.", "The moments on neptunium are the spins alone, without the orbital moment, which opposes the spin and is usually as large or larger. The real moments on neptunium, and their order, may be quite different, or they may vanish.", "r²SCAN puts the filled 5f levels of neptunium too high and the empty ones too low, so the real gap may be much wider than r²SCAN's, as it was by 1.5 to 2 eV in our tests of three dioxides."], "caution": "Some of these results are doubtful; see the notes after them.", "values": {"magnetic_order": "antiferromagnetic", "kind_of_order_is_decided_in_this_method": false, "net_moment_μB_per_formula_unit": 0.0, "site_moments_μB": {"Np": [0.98, -0.98], "O1": [0.05, -0.05], "O2": [0.04, -0.04]}, "with_spin_orbit": {"sizes_of_spin_moments_μB": {"Np": 0.91}}, "without_it_on_the_same_k_points": {"sizes_of_spin_moments_μB": {"Np": 0.98}}, "list_of_orders": [{"order": "the ground state's order (spins opposed in all of the Np–Np pairs at 5.46 Å, all at 5.74 Å and half at 6.35 Å)", "energy_meV_per_magnetic_atom": -0.4}, {"order": "parallel spins", "energy_meV_per_magnetic_atom": 0}, {"order": "spins opposed in none of the Np–Np pairs at 5.46 Å, none at 5.74 Å and all at 6.35 Å", "energy_meV_per_magnetic_atom": 0.0}, {"order": "spins opposed in all of the Np–Np pairs at 5.46 Å, none at 5.74 Å and all at 6.35 Å", "energy_meV_per_magnetic_atom": 0.9}]}, "structure": {"cell": {"a": 11.337, "b": 5.736, "c": 5.464, "beta": 113.56}, "sites": [["Ba", "4i", 0.2348, 0, 0.7172], ["Pt", "2a", 0, 0, 0], ["Np", "2d", 0, 0.5, 0.5], ["O", "4i", 0.3192, 0, 0.2443], ["O", "8j", 0.0581, 0.2407, 0.2919]], "relaxed_in": "r²SCAN", "starting_structure": "a calculated one from the Alexandria database"}, "ground_state": {"method": "r²SCAN", "program": "dft", "energy_above_hull_meV_per_atom": 36}, "notes_on_the_results": {"notes": ["By their coarse meshes of k-points, the list's energies can be several meV off.", "The magnetic order is undecided, since the lowest states are too close to rank with confidence. One of them has a net moment of 1.0 μB per formula unit, and the values are for another. Spins are opposed in all of the Np–Np pairs at 5.46 Å and in all at 5.74 Å. The spins form alternating (1 1 −1) layers, 3.9 Å apart.", "This is the lowest state found from seven collinear starts. The list's distances and energies, per Np, are from rougher runs with fewer k-points, on the structure relaxed from parallel spins. With the full k-points, and relaxed only where that promised a gain, this state lies 0.4 meV per Np below parallel spins. Relaxing this order promised next to no gain, so its structure is the one to which the parallel start relaxed. The gap depends on the order: in r²SCAN and on the same k-points, another state, with a net moment of 1.0 μB per formula unit, has a gap that is 0.12 eV narrower. The list leaves out further states, from +1.0 up."]}}